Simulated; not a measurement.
{"formula": "Ba2Ni5Ge4", "space_group": "C2/m", "property": "surface energy and work function", "of": {"face": "(1 0 0)", "termination": "Ba, with Ni at 0.13 Å beneath it as cut"}, "method": {"name": "r²SCAN on a slab", "program": "dft", "known_error": "In our r²SCAN tests, work functions were 0.2 eV too low on average and up to 0.7 (37 faces of 16 crystals), and five elements' mean surface energies within 21% of measurement; compounds' are untested."}, "notes": ["The slab has no spin, so any moment that Ni would take up at the face is left out.", "The surface stress is rough: in our test on one face of a metal, it went from 0.8 to 1.9 N/m with the mesh and the thickness.", "The cut breaks 15.6 Ba–Ge (3.37 to 3.42 Å), 15.6 Ba–Ni (3.62 to 3.75 Å), 5.2 Ni–Ge (2.30 Å) and 5.2 Ni–Ni (2.78 Å) bonds per nm², for the two new faces together.", "The slab is bare and stoichiometric. A learned potential (PET-OMat) chose its cut and starting positions, from which r²SCAN relaxed it. A reconstruction may have been missed, and no other thickness was tried."], "caution": "The crystal's structure or ground state is in some doubt; see the notes after the results.", "structure": {"cell": {"a": 12.461, "b": 4.019, "c": 9.578, "beta": 118.68}, "sites": [["Ba", "4i", 0.3244, 0, 0.3568], ["Ni", "2a", 0, 0, 0], ["Ni", "4i", 0.1639, 0, 0.9255], ["Ni", "4i", 0.4651, 0, 0.8078], ["Ge", "4i", 0.0323, 0, 0.3022], ["Ge", "4i", 0.3562, 0, 0.9485]], "relaxed_in": "r²SCAN", "starting_structure": "a calculated one from the Materials Project", "slab": {"atoms": 22, "thickness_A": 10.9, "surface_cell": {"a": 4.02, "b": 9.58, "gamma": 90.0}}}, "values": {"surface_energy_J_per_m2": 1.07, "work_function_eV": 2.95, "tensile_surface_stress_averaged_over_directions_N_per_m": 1.4, "outer_atoms_move_out_from_slab_middle_A": {"Ba": -0.06}}, "ground_state": {"method": "r²SCAN", "program": "dft", "energy_above_hull_meV_per_atom": 2, "magnetic_order": "none"}, "notes_on_the_results": {"notes": ["The remaining notes are on the crystal's structure and ground state.", "Learned potentials relaxed some other structures of this formula and put them higher, and DFT didn't calculate them, so one may still be lower."]}, "run_times": {"this_property": ["The learned potential PET-OMat, first guess at the structure, which DFT may not use (11 atoms): 7 s on 4 vCPUs (AMD EPYC).", "The learned potential PET-OMat, screening and relaxations of candidate slabs, 3 runs (at most 112 atoms): from 46 s (1 face) to 3.9 min (14 faces) on 16 vCPUs (AMD EPYC), summing to 5.6 min.", "r²SCAN relaxation in a fixed cell, 3 runs (22 atoms, cell with vacuum): from 27 s (81 k-points, 5 steps) to 51 s (45 k-points, 6 steps) on 16 vCPUs (AMD EPYC), summing to 2.0 min.", "r²SCAN single point, 6 runs: from 27 s (22 atoms, 84 k-points, cell with vacuum) to 66 s (11 atoms, 1,568 k-points) on 16 vCPUs (AMD EPYC), summing to 4.9 min.", "Together these used 3.3 vCPU-hours.", "These runs were for 3 cuts of its faces together."]}}